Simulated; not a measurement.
{"formula": "FrRa2Nb3O10", "space_group": "P4/mmm", "property": "refractive index and optical absorption", "method": {"name": "r²SCAN by independent particles, moved to HSE06's gap, without excitons, local fields, phonons or spin–orbit coupling", "program": "dft", "known_error": "In our tests on 54 crystals with direct gaps over 1.2 eV, it missed the refractive index measured below the gap by 3% on average, while Abbe numbers were about a quarter too high, and absorption near the edge was often only half the measured."}, "notes": ["The onsets share the error of HSE06's gap. In our tests on 25 oxides of early transition metals to which it gave 2 to 4 eV, HSE06 missed the measured gap, mostly an edge of absorption, by 0.4 eV on average, and was usually too wide.", "The remaining notes are on the crystal's structure and ground state.", "Nearly all the compounds of Fr and Ra from which the hull is built are copies of like elements' compounds, so a missing competing phase is likelier than usual.", "The gap in r²SCAN is typically 20 to 30% too narrow, by our tests.", "With spin–orbit coupling a gap in r²SCAN is usually too narrow, so it needn't be nearer the real one than the gap without."], "caution": "Some of these results are doubtful; see the notes after them.", "values": {"refractive_index_at_long_wavelengths": 2.09, "electronic_permittivity": 4.38, "refractive_index_at_589_nm": 2.15, "refractive_index_at_589_nm_by_polarisation": {"across c": 2.16, "along c": 2.15}, "birefringence_at_long_wavelengths": 0.011, "birefringence_at_589_nm": 0.003, "abbe_number": 24, "onset_of_direct_absorption_at_1_per_μm_eV": 3.75, "onset_above_band_gap_eV": 0.88, "onset_of_direct_absorption_at_10_per_μm_eV": 4.15, "direct_absorption_at_589_nm_per_μm": 0, "efficiency_of_an_ideal_solar_cell_0.5_μm_thick_by_direct_absorption_percent": 0.6}, "structure": {"cell": {"a": 3.99, "c": 16.306}, "sites": [["Fr", "1a", 0, 0, 0], ["Ra", "2g", 0, 0, 0.3567], ["Nb", "1d", 0.5, 0.5, 0.5], ["Nb", "2h", 0.5, 0.5, 0.2058], ["O", "2e", 0, 0.5, 0.5], ["O", "2h", 0.5, 0.5, 0.0986], ["O", "2h", 0.5, 0.5, 0.3792], ["O", "4i", 0, 0.5, 0.2302]], "relaxed_in": "r²SCAN", "starting_structure": "a guess, made by putting other elements into another crystal's structure, with its cell estimated from like compounds, by learned potentials and a fit to DFT's volumes"}, "ground_state": {"method": "r²SCAN", "program": "dft", "energy_above_hull_meV_per_atom": 7, "magnetic_order": "none"}, "notes_on_the_results": {"notes": ["Every transition is moved up by 0.90 eV, which makes the least direct gap 3.20 eV, as in HSE06. The band gap in HSE06 is 2.87 eV, and without phonons nothing is absorbed between the two.", "The transition across r²SCAN's least direct gap, at Γ, is weak: its Kane energy 2|p|²/m is 0.01 eV, as a mean over polarisations (0.02 across c and 0.00 along c). That is summed over the 2 transitions within about 0.03 eV of the lowest. The first transition at that point whose mean Kane energy is 1 eV or more lies 0.76 eV higher.", "Direct absorption that is under 1 per μm, but can still matter in a thick piece, begins at the least direct gap of 3.20 eV.", "Some polarisation reaches 1 per μm at 3.54 eV, and at 4.84 eV all of them do, a spread of 1.30 eV. By axis, it is first reached at 3.54 eV across c and 4.84 eV along c. In between, the strongest absorption falls back to 1.1 per μm, at 3.68 eV.", "Up to 10 eV, the mean ε₂, smoothed by 0.1 eV, has peaks of 5.9 at 6.6 eV, 3.5 at 7.3 eV and 3.5 at 8.2 eV.", "Sunlight (AM1.5G) offers 2.6 mA/cm² above the band gap of 2.87 eV, of which a film 500 nm thick on a mirror, with no reflection at its front, absorbs 0.3 by direct transitions. With only the radiative loss of a perfect absorber with that gap, a film's efficiency would be 0.6%. With so indirect a gap a real film also absorbs with a phonon's help, as silicon does, and could be far more efficient.", "Spin–orbit coupling, which is left out, narrows the least direct gap by 0.22 eV, and may move the onsets by as much."]}, "run_times": {"this_property": ["HSE06 single point with band energies (16 atoms, 36 k-points, bands at 4 k-points): 23 s on 32 vCPUs (Intel Xeon).", "r²SCAN single point with independent-particle optics, 2 runs (16 atoms, 64 k-points): 43 s (1 k-point for the optics, 50 empty bands) and 9.3 min (79 empty bands, k·p interpolation between the k-points) on 4 vCPUs (Intel Xeon).", "Together these used 53 vCPU-minutes."]}}